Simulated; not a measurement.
{"series": "Binding of H₂PO₂⁻, to give M(II) with 1 × hypophosphite, at a net charge of +1", "what_changes": "the element M", "about": "These values are gathered from the members' own records, and the series may have further members that aren't given here. A pair of members is compared in the methods that have both. The methods disagree on it if two put it in opposite orders, each by more than any stated margin, and it's otherwise too close to tell if one is within that margin. Signs are counted likewise. A percentage is null where the mean size is within the margin. Agreement between methods doesn't show that they're right.", "quantities": [{"quantity": "log₁₀ K of binding, with 12 outer waters", "methods_and_checks": ["Single points in def2-TZVPD and SMD water, with any CCSD(T) in a local approximation (DLPNO) and near its basis limit, on B3LYP-D4's structures and vibrations of the lowest forms that a learned potential proposed, at 25 °C. Any CCSD(T) has ωB97M-V's outer waters. All methods share their arrangements, which scatter by about 6 kJ/mol a solute, so small differences between members may be chance. Against 553 binding constants that were measured, or follow from measured constants, ωB97M-V's values with 12 outer waters were 2.5 powers of ten off on average (50% of their mean size), with a mean error of +1.8. The other methods' average misses were: PBE0-D3(BJ) 3.3, r²SCAN-D4 2.9, CCSD(T) 2.5 (on 131). Between like-charged cases that differ only in the ion or the ligand, the 2741 changes were off by 67% of their measured mean size, and 92% of the 1754 of a power of ten or more had the right sign. Within one oxidation state, the 2708 changes were off by 67% of their measured mean size, and 92% of the 1736 of a power of ten or more had the right sign. The check of ωB97M-V, whose marks were 2 powers of ten, 50% and 85%, was missed."], "members": [{"member": "Co", "note": "[Co(H₂O)₆]²⁺ + H₂PO₂⁻ ⇌ [Co(H₂PO₂)(H₂O)₅]⁺ + H₂O.", "ωB97M-V": 2.8, "PBE0-D3(BJ)": 4.0, "r²SCAN-D4": 3.2}, {"member": "Ni", "note": "[Ni(H₂O)₆]²⁺ + H₂PO₂⁻ ⇌ [Ni(H₂PO₂)(H₂O)₅]⁺ + H₂O.", "ωB97M-V": 2.7, "PBE0-D3(BJ)": 3.2, "r²SCAN-D4": 2.9}, {"member": "Cu", "note": "[Cu(H₂O)₆]²⁺ + H₂PO₂⁻ ⇌ [Cu(H₂PO₂)(H₂O)₅]⁺ + H₂O.", "ωB97M-V": 3.0, "PBE0-D3(BJ)": 3.4, "r²SCAN-D4": 3.2}, {"member": "Zn", "note": "[Zn(H₂O)₆]²⁺ + H₂PO₂⁻ ⇌ [Zn(H₂PO₂)(H₂O)₅]⁺ + H₂O.", "ωB97M-V": 1.4, "PBE0-D3(BJ)": 1.3, "r²SCAN-D4": 1.2, "CCSD(T)": 1.8}], "agreement": {"margin": 0.5, "all methods": {"on_each_member's_sign": {"agree": 4, "disagree": 0}, "on_each_pair's_order": {"agree": 3, "disagree": 0, "too_close_to_tell": 3}}, "PBE0-D3(BJ) against ωB97M-V": {"on_each_member's_sign": {"agree": 4, "disagree": 0}, "on_each_pair's_order": {"agree": 3, "disagree": 0, "too_close_to_tell": 3}, "mean_difference": 0.5, "mean_absolute_difference_as_percent_of_the_mean_size": 22.2, "mean_absolute_difference_in_changes_between_members_as_percent_of_their_mean_size": 81.6}, "r²SCAN-D4 against ωB97M-V": {"on_each_member's_sign": {"agree": 4, "disagree": 0}, "on_each_pair's_order": {"agree": 3, "disagree": 0, "too_close_to_tell": 3}, "mean_difference": 0.15, "mean_absolute_difference_as_percent_of_the_mean_size": 10.1, "mean_absolute_difference_in_changes_between_members_as_percent_of_their_mean_size": 36.7}}}, {"quantity": "log₁₀ K of binding, with no outer waters", "methods_and_checks": ["Single points in def2-TZVPD and SMD water, with any CCSD(T) in a local approximation (DLPNO) and near its basis limit, on B3LYP-D4's structures and vibrations of the lowest forms that a learned potential proposed, at 25 °C. Each species' form was chosen by ωB97M-V, allowing for outer waters, and so needn't be its lowest without them, or in another method. Against 553 binding constants that were measured, or follow from measured constants, ωB97M-V's values with no outer waters were 9.3 powers of ten off on average (185% of their mean size), with a mean error of +9.3. The other methods' average misses were: PBE0-D3(BJ) 10.0, r²SCAN-D4 10.1, LC-ωPBE-D3(BJ) 10.4, CCSD(T) 9.1 (on 188). Between like-charged cases that differ only in the ion or the ligand, the 2741 changes were off by 121% of their measured mean size, and 93% of the 1754 of a power of ten or more had the right sign. Within one oxidation state, the 2708 changes were off by 120% of their measured mean size, and 93% of the 1736 of a power of ten or more had the right sign. The check of ωB97M-V, whose marks were 2 powers of ten, 50% and 85%, was missed."], "members": [{"member": "Co", "note": "[Co(H₂O)₆]²⁺ + H₂PO₂⁻ ⇌ [Co(H₂PO₂)(H₂O)₅]⁺ + H₂O.", "ωB97M-V": 6.3, "PBE0-D3(BJ)": 6.6, "r²SCAN-D4": 6.8, "LC-ωPBE-D3(BJ)": 6.6}, {"member": "Ni", "note": "[Ni(H₂O)₆]²⁺ + H₂PO₂⁻ ⇌ [Ni(H₂PO₂)(H₂O)₅]⁺ + H₂O.", "ωB97M-V": 6.6, "PBE0-D3(BJ)": 6.9, "r²SCAN-D4": 7.0, "LC-ωPBE-D3(BJ)": 6.9}, {"member": "Cu", "note": "[Cu(H₂O)₆]²⁺ + H₂PO₂⁻ ⇌ [Cu(H₂PO₂)(H₂O)₅]⁺ + H₂O.", "ωB97M-V": 8.3, "PBE0-D3(BJ)": 8.8, "r²SCAN-D4": 9.1, "LC-ωPBE-D3(BJ)": 8.9}, {"member": "Zn", "note": "[Zn(H₂O)₆]²⁺ + H₂PO₂⁻ ⇌ [Zn(H₂PO₂)(H₂O)₅]⁺ + H₂O.", "ωB97M-V": 6.2, "PBE0-D3(BJ)": 6.5, "r²SCAN-D4": 6.6, "LC-ωPBE-D3(BJ)": 6.4, "CCSD(T)": 6.6}], "agreement": {"margin": 0.5, "all methods": {"on_each_member's_sign": {"agree": 4, "disagree": 0}, "on_each_pair's_order": {"agree": 3, "disagree": 0, "too_close_to_tell": 3}}, "PBE0-D3(BJ) against ωB97M-V": {"on_each_member's_sign": {"agree": 4, "disagree": 0}, "on_each_pair's_order": {"agree": 3, "disagree": 0, "too_close_to_tell": 3}, "mean_difference": 0.35, "mean_absolute_difference_as_percent_of_the_mean_size": 5.1, "mean_absolute_difference_in_changes_between_members_as_percent_of_their_mean_size": 9.1}, "r²SCAN-D4 against ωB97M-V": {"on_each_member's_sign": {"agree": 4, "disagree": 0}, "on_each_pair's_order": {"agree": 3, "disagree": 0, "too_close_to_tell": 3}, "mean_difference": 0.525, "mean_absolute_difference_as_percent_of_the_mean_size": 7.7, "mean_absolute_difference_in_changes_between_members_as_percent_of_their_mean_size": 19.7}, "LC-ωPBE-D3(BJ) against ωB97M-V": {"on_each_member's_sign": {"agree": 4, "disagree": 0}, "on_each_pair's_order": {"agree": 3, "disagree": 0, "too_close_to_tell": 3}, "mean_difference": 0.35, "mean_absolute_difference_as_percent_of_the_mean_size": 5.1, "mean_absolute_difference_in_changes_between_members_as_percent_of_their_mean_size": 18.2}}}, {"quantity": "the product's shortest bond from the centre to that ligand, in Å", "methods_and_checks": ["B3LYP-D4 in C-PCM water, with no outer waters. Each species' form was chosen by ωB97M-V, allowing for outer waters, and so needn't be its lowest without them, or in another method."], "members": [{"member": "Co", "note": "In [Co(H₂PO₂)(H₂O)₅]⁺.", "B3LYP-D4": 2.055}, {"member": "Ni", "note": "In [Ni(H₂PO₂)(H₂O)₅]⁺.", "B3LYP-D4": 2.042}, {"member": "Cu", "note": "In [Cu(H₂PO₂)(H₂O)₅]⁺.", "B3LYP-D4": 1.957}, {"member": "Zn", "note": "In [Zn(H₂PO₂)(H₂O)₅]⁺.", "B3LYP-D4": 2.039}]}]}